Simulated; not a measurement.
{"formula": "NaGaW2O8", "space_group": "P2/c", "property": "Bader charges", "method": {"name": "r²SCAN, with Bader's analysis of the density", "program": "our DFT code", "known_error": "In our tests on over 100 crystals, our DFT code's and VASP's mean charges of an element differed by 0.01 e in the median, and by about 0.3 e at most, in perchlorates, where our DFT code's match a calculation with all the electrons."}, "notes": ["Sites are numbered by element in the order of the structure's list, and are given only where an element's atoms differ by 0.05 e or more.", "A Bader charge is not an oxidation state: in a salt it's usually smaller, and in an alloy it also counts how the atoms share the space.", "Our own script averages the atoms' charges, and gives any maximum of the density on a bond between two like atoms of a non-metal or metalloid to those atoms.", "The values leave out spin–orbit coupling.", "The remaining notes are on the crystal's structure and ground state.", "In a wide-gap oxide of Ti, V, Nb, Ta, Mo or W, the gap in r²SCAN is typically 0 to 15% below the measured edge of absorption, by our tests."], "structure": {"cell": {"a": 9.829, "b": 5.728, "c": 4.926, "beta": 90.33}, "sites": [["Na", "2e", 0, 0.1941, 0.25], ["Ga", "2f", 0.5, 0.1654, 0.25], ["W", "4g", 0.2649, 0.3148, 0.7405], ["O", "4g", 0.1466, 0.1189, 0.618], ["O", "4g", 0.1714, 0.4121, 0.0471], ["O", "4g", 0.3768, 0.3752, 0.4232], ["O", "4g", 0.3926, 0.12, 0.9117]], "relaxed_in": "r²SCAN", "starting_structure": "a calculated one from the Materials Project"}, "values": {"mean_charges_e": {"Na": 0.9, "Ga": 2.05, "W": 3.11, "O": -1.15}, "charges_of_unlike_sites_e": {"O1": -0.99, "O2": -1.15, "O3": -1.24, "O4": -1.21}, "mean_basin_volumes_Å3": {"Na": 8.1, "Ga": 7.1, "W": 9.0, "O": 13.2}}, "ground_state": {"method": "r²SCAN", "program": "our DFT code", "energy_above_hull_meV_per_atom": 0, "magnetic_order": "none"}, "run_times": {"this_property": ["Our DFT code, r²SCAN single point with Bader charges (24 atoms, 144 k-points): 17 s on 16 vCPUs (Intel Xeon)."]}}